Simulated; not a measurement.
{"formula": "Y2FeIn8", "space_group": "P4/mmm", "property": "magnetocrystalline anisotropy and orbital moments", "method": {"name": "r²SCAN with spin–orbit coupling, in the projected form, by second variation, summed by tetrahedra", "program": "dft", "known_error": "On 20 ferromagnetic metals in our tests, given their measured structures and orders, it had the measured easy direction for 16 and the anisotropy constant within a factor of two for 10, but another order can reverse its sign. r²SCAN has no unique form for spins that can tilt. On 60 random magnets with small cells, in the DFT code but with smearing, older PAW data and coarser k-meshes, the spin–orbit part in its multicollinear form, which we trust less, differed from the projected form's by a median of 21%, and had the other sign for 6. In the projected form, second variation came within 10% of self-consistent runs for 56 of the 58 of those that had both."}, "notes": ["In the calculated order, spins are opposed in all of the Fe–Fe pairs at 4.60 Å and in none at 6.51 Å. The real crystal's pattern can be another.", "The anisotropy is for 0 K, and includes the dipolar energy. We haven't tested the orbital moments against measurements.", "The remaining notes are on the crystal's structure and ground state.", "r²SCAN puts the magnetic metals Cr, Fe and Co too low in energy beside many of their compounds, so one that has been made can seem unstable, most of all where that element is among its competing phases.", "r²SCAN can give a metal moments that are too large, or that the real one lacks, and can choose the wrong order."], "values": {"anisotropy_constant_MJ_per_m3": -0.59, "anisotropy_energy_meV_per_magnetic_atom": -0.95, "easy_plane_at_right_angles_to": "c", "direction_is_clear_of_the_k_point_error": true, "orbital_moments_μB": {"spins along c": {"Fe": 0.079}, "spins along a": {"Fe": 0.088}}}, "structure": {"cell": {"a": 4.603, "c": 12.172}, "sites": [["Y", "2g", 0, 0, 0.3095], ["Fe", "1a", 0, 0, 0], ["In", "2e", 0, 0.5, 0.5], ["In", "2h", 0.5, 0.5, 0.3092], ["In", "4i", 0, 0.5, 0.1213]], "relaxed_in": "r²SCAN", "starting_structure": "a calculated one from the Open Quantum Materials Database"}, "ground_state": {"method": "r²SCAN", "program": "dft", "energy_above_hull_meV_per_atom": 22, "magnetic_order": "antiferromagnetic"}, "notes_on_the_results": {"notes": ["Spin–orbit coupling is added to the collinear state by second variation. In r²SCAN the spin moments within atomic spheres are Fe ±2.56 μB.", "The spins lie in the plane at right angles to c. Along c they cost 0.95 meV per magnetic atom more, so K = −0.59 MJ/m³, to within about 0.01 from the k-points and how they are summed.", "In meV per magnetic atom, the energy along a less that along c is made of −0.96 from spin–orbit coupling in second variation with smearing, +0.00 from removing the smearing and +0.01 from the dipolar fields between the atoms (without a sample's shape). Half the change in each element's spin–orbit energy is Y −0.04, Fe −0.22, In −0.70. That splits what two elements cause together equally between them, and would add up to the first part if second order were exact.", "Orbital moments are means over a site's atoms, projected on orthogonalised (Löwdin) atomic orbitals, in second variation, and positive where parallel to the atom's spin.", "The dipolar part is summed over the spin density of the run without spin–orbit coupling. It leaves out each atom's field on itself, taking an atom to be all the points that lie nearest to it.", "In its projected form, r²SCAN sees the spin density only along the direction that is being tested, so a tilt of the spins away from that direction has no exchange field.", "The finest k-mesh has 576 points. The directions' energies are summed on it by tetrahedra, which have no smearing but converge more slowly with the k-mesh. The density, the spin and orbital moments and the elements' shares have a Gaussian smearing of 0.1 eV. The PAW data and the cutoff, of 561 eV, are the defaults of the DFT code."]}, "run_times": {"this_property": ["r²SCAN single point (22 atoms, 72 k-points, spin-polarised): 25 s on 8 vCPUs (Intel Xeon).", "NumPy and SciPy, dipolar sum over the spin density: 13 s on 8 vCPUs (Intel Xeon).", "r²SCAN single point with force-theorem magnetic anisotropy, continued from the converged state, 2 runs (22 atoms, 72 k-points, spin-polarised): 99 s and 4.3 min (576-point k-mesh for the non-self-consistent bands) on 8 vCPUs (Intel Xeon).", "Together these used 53 vCPU-minutes."]}}